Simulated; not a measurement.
{"formula": "LiBaAs", "space_group": "P-6m2", "property": "point defect", "of": {"defect": "Li on Ba's site"}, "method": {"name": "DD-RSH-CAM supercell at one k-point, with the atoms held where r²SCAN+rVV10 left them after a search in PBEsol, and corrected for its size", "program": "VASP 6.6.1, with our DFT code for the band gap and the permittivities, our DFT code for the step to the valence-band top, and pydefect 0.10.1 for the correction", "known_error": "This sort of defect wasn't checked systematically, but donors' levels deeper than 0.1 eV were 0.4 eV from measured ones on average, and anion vacancies' 0.2 eV. Any check of this hybrid's levels against measurement, here or in the notes, used r²SCAN's step from the supercell's highest filled level to the valence-band top. None was repeated with the hybrid's own step, which is used here. That step is calculated in our DFT code, and is taken to be the same in VASP."}, "notes": ["Charges from +3 to −1 were calculated, in a supercell of 48 atoms whose images lie 11.9 Å apart. There, at one mean-value k-point, away from Γ, VASP relaxed 20 defect structures with PBEsol, and then, with r²SCAN+rVV10, the best at each charge that the defect held. A relaxation stops, often at its first step in the second functional, once it is predicted to gain under 4 meV more in the first or 8 meV in the second, and that gain is counted. One that runs out of steps may have up to 50 meV left. The size correction (after Kumagai and Oba) uses a static permittivity of 14 to 31 by axis.", "This Li has no valence electron left to give once the defect's charge is −1, so at +3 the further holes are on the host's atoms. Only the nearest neighbours are listed, so longer bonds may be left out.", "The remaining notes are on the crystal's structure and ground state.", "A real form can lie above another if it is made at high pressure or temperature. DFT can also misrank two forms, as r²SCAN puts rutile above anatase, and hcp Co above bcc."], "caution": "Some of these results are doubtful; see the notes after them.", "structure": {"cell": {"a": 4.506, "c": 4.571}, "sites": [["Li", "1a", 0, 0, 0], ["Ba", "1d", "1/3", "2/3", 0.5], ["As", "1e", "2/3", "1/3", 0]], "relaxed_in": "r²SCAN+rVV10", "starting_structure": "a calculated one from the Materials Project"}, "values": {"host_band_gap_eV": 1.34, "stable_charges": [3, -1], "further_charges_may_be_stable": true, "transition_levels": [{"charges": "+3/-1", "above_valence_band_eV": 0.12, "below_conduction_band_eV": 1.22}]}, "ground_state": {"method": "r²SCAN+rVV10", "program": "our DFT code", "energy_above_hull_meV_per_atom": 44, "magnetic_order": "none"}, "notes_on_the_results": {"notes": ["VASP then ran DD-RSH-CAM on five of the defect's structures and on the perfect cell, with the atoms held. Those are the states that were stable in r²SCAN or might become so, and the hybrid hasn't tested any other charge. The valence-band top is the perfect cell's highest level, moved by DD-RSH-CAM's own step from its k-point to the true top, and the gap of 1.3 eV is DD-RSH-CAM's by our DFT code. The step from the perfect cell's highest filled level to the valence-band top is 0.41 eV, by two DD-RSH-CAM runs in our DFT code on r²SCAN+rVV10's structures: the perfect supercell at its one k-point, and the crystal's own cell on a k-mesh. Having only one k-point shifts that level, usually downwards through the exact exchange, and counting the step from it cancels that error. DD-RSH-CAM's share of exact exchange falls from 100% at short range to 12% at long range, which is the inverse of the crystal's electronic permittivity, and is half way between at 0.4 Å.", "As the Fermi level rises through the gap, the defect's charge goes from +3 to −1. (+3/−1) lies 0.12 eV above the valence-band top and 1.22 eV below the conduction-band bottom. It takes more than one electron at once (negative U), and there the charge +2 lies 0.27 eV higher, +1 lies 0.17 eV higher and 0 lies 0.11 eV higher by a hydrogen-like estimate.", "Counting from the valence-band top, the study from r²SCAN+rVV10's energies, in HSE06's gap of 1.2 eV, has (0/−1) shallow, about 0.01 eV from the valence-band top by a hydrogen-like model.", "At a charge of −1, it has 4 As at 3.08 to 3.73 Å, 6 Li at 3.18 to 3.65 Å and 6 Ba at 4.06 to 4.55 Å, where Ba had 6 Li at 3.46 Å, 6 As at 3.46 Å and 8 Ba at 4.51 to 4.57 Å (of which 2 Ba are now 4.87 to 4.90 Å away and 2 As are now 3.79 Å away), and lies 0.5 Å off the site. At a charge of +3, it has 4 As at 2.49 to 2.78 Å, 4 Li at 2.51 to 2.77 Å and 3 Ba at 3.08 to 4.68 Å, where Ba had 6 Li at 3.46 Å, 6 As at 3.46 Å and 8 Ba at 4.51 to 4.57 Å (of which 2 Li are now 4.55 to 4.78 Å away, 5 Ba are now 4.74 to 6.18 Å away and 2 As are now 4.94 Å away), and lies 1.7 Å off the site, and one As atom has moved 4.0 Å off its site, and two As have formed a bond of 2.48 Å.", "In DD-RSH-CAM some of the charge is in a band at a charge of 0, so that state is left out.", "That near the valence-band top, and at so high a charge, (+3/−1) may not lie in the gap at all, given the error of the correction for the cell's size.", "A charge of 0 came out stable in r²SCAN, and here its energy is only an estimate, so the level that skips it may be false.", "The remaining notes are on the crystal's structure and ground state.", "The crystal lies 44 meV per atom above another structure of this formula, one built by analogy with a form of LiBaP, in space group P6_3/mmc.", "At its size, the gap in r²SCAN+rVV10 is typically 20 to 40% too narrow, by our tests, and can be under half the real one."]}, "run_times": {"this_property": ["Our DFT code, r²SCAN DFPT permittivity and Born charges with their ground state (3 atoms, 7×7×7 k-mesh, further k-points of its own for the field's response): 51 s on 4 vCPUs (AMD EPYC).", "Our DFT code, RPA@r²SCAN dielectric matrix at one q-point with its ground state (3 atoms, 2×2×2 k-mesh, 722 empty bands, 150 eV screening cutoff): 10 s on 4 vCPUs (Intel Xeon).", "Our DFT code, DD-RSH-CAM single point (3 atoms, 6×6×6 k-mesh): 25 s on 16 vCPUs (Intel Xeon).", "Our DFT code, DD-RSH-CAM's screened stand-in single point with band energies (3 atoms, 6×6×6 k-mesh, bands at 1 k-point): 12 s on 16 vCPUs (AMD EPYC).", "Our DFT code, r²SCAN single point, 2 runs (3 atoms): 7 s (5×5×5 k-mesh) and 7 s (8×8×8 k-mesh) on 4 vCPUs (AMD EPYC).", "Our DFT code, r²SCAN single point with band energies, 2 runs (3 atoms, 7×7×7 k-mesh): 7 s (bands at 3 k-points) and 11 s (bands at 133 k-points) on 4 vCPUs (AMD EPYC).", "Our DFT code, HSE06 single point with band energies (3 atoms, 6×6×6 k-mesh, bands at 1 k-point): 21 s on 16 vCPUs (AMD EPYC).", "Our DFT code, r²SCAN single point with band energies (3 atoms, 7×7×7 k-mesh, bands at 4 k-points): 8 s on 4 vCPUs (Intel Xeon).", "Our DFT code, r²SCAN DFPT Γ-point phonons, permittivity and Born charges with their ground state (3 atoms, 7×7×7 k-mesh, further k-points of its own for the field's response): 59 s on 4 vCPUs (Intel Xeon).", "pydefect, finite-size charge corrections, 28 runs: 2 to 3 s each on 4 vCPUs (AMD EPYC), summing to 66 s.", "Our DFT code, DD-RSH-CAM single point of the perfect supercell for the step to the valence-band top (48 atoms, 1 k-point): 9 s on 16 vCPUs (Intel Xeon).", "Our DFT code, DD-RSH-CAM single point with band edges for the step to the valence-band top (3 atoms, 294 k-points): 5 s on 16 vCPUs (Intel Xeon).", "Its runs, timed or not, include those on the perfect crystal, and the semilocal search for the defect's structures."]}}